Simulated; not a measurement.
{"formula": "BaCrO4", "space_group": "Pnma", "property": "the band gap in LAK, TASK, mTASK or HLE17, semilocal stand-ins for a hybrid", "method": {"name": "a meta-GGA made for gaps, starting from the crystal as relaxed in r²SCAN", "program": "VASP 6.6.1", "settings": {"functional": "LAK"}, "run_in": "LAK", "in_general": "Each meta-GGA is self-consistent on the ground state's structure and magnetic order, without spin–orbit coupling. Against measured gaps, our mean signed errors for s–p semiconductors and for insulators over 4.5 eV were: TASK +0.1 and −0.5 eV, mTASK +0.4 and +0.5, LAK −0.2 and −2.4, HLE17 −0.3 and −1.7, and r²SCAN −0.6 and −2.5. All were low for oxides with empty d shells, and TASK averaged −0.7 in oxides and fluorides. VASP gives the levels, and our own scripts find the band edges. Any check in GPAW calls Libxc through a wrapper of our own for LAK and HLE17, and makes some of its PAW files afresh."}, "values": {"band_gap_in_LAK_in_eV": 3.34, "excess_of_the_least_direct_gap_over_the_band_gap_in_LAK_in_eV": 0.03}, "structure": {"cell": {"a": 9.102, "b": 5.534, "c": 7.337}, "sites": [["Ba", "4c", 0.1836, 0.25, 0.1556], ["Cr", "4c", 0.058, 0.25, 0.6939], ["O", "4c", 0.1822, 0.25, 0.5334], ["O", "4c", 0.3907, 0.25, 0.8856], ["O", "8d", 0.0816, 0.0091, 0.8222]], "relaxed_in": "r²SCAN", "starting_structure": "a calculated one from the Materials Project"}, "notes_on_the_results": {"notes": ["Band gap in LAK, by VASP, on the structure that r²SCAN gave: 3.34 eV, indirect, from the zone-boundary point k = (0.5, 0, 0.5) to Γ. The least direct gap is 3.37 eV, at a point near k = (0.03, 0, 0.31). Here k is in the reciprocal axes of the conventional cell.", "Band gap in r²SCAN itself, by our DFT code in the ground state: 3.24 eV, indirect, from the zone-boundary point k = (0.5, 0, 0.5) to Γ."]}, "run_times": {"this_calculation": ["VASP, LAK ground state and band-edge search (24 atoms, 24 k-points): 19 min on 16 vCPUs (AMD EPYC)."]}}